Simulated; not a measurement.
{"material": "Pm-3m ErMg(110) on P6₃/mcm Ti₅Si₃(10-10)", "family": "joints between two conductors", "design": {"substrate": "Ti5Si3", "film": "ErMg", "fit": 1}, "method": "One abrupt interface between two stoichiometric slabs in vacuum, at 0 K, with the film strained to the substrate. Indices are on the axes of each space group's standard setting. Each crystal was relaxed beforehand in r²SCAN+rVV10 in VASP. The learned potential PET-MAD ranked its faces and endings, and with D3 chose the arrangement, and but for magnetic metals and some other magnets set the film's thinning and inner displacements and each slab's far face, which DFT holds as they are. r²SCAN+rVV10 in our DFT code (PAW, 480 eV, dipole correction) relaxed up to 6 Å on each side of the interface, and the same atoms of each slab alone, for up to three pairs of endings. The values are those of the pair with the highest work of separation less the cost of its two cuts, which is the potential's less what the bare slabs gain in DFT.", "check_against_measurements": {"summary": "The works were compared with published values for 30 pairs. The 6 pairs of solid elements, whose values rest on estimated surface energies, were 0.27 J/m² off (root mean square), but the 24 of a metal on a carbide, nitride or boride, mostly measured as liquid drops and then raised by 28% (the median by which the solid metals' calculated surface energies exceed their liquids' measured surface tensions), were 1.3 J/m² too high on average, and their differences hardly beat predicting none (1.15 against 1.26 J/m²). The work functions of 41 faces, nearly all of elements, were 0.31 eV off, and 0.11 eV too low on average. Works between other compounds, and the distance, are unchecked. About a fifth of the library was added after this comparison: most of its magnets, ordered alloys and semimetals, every crystal of over 24 atoms, and those with Pr, Nd or a noble gas.", "properties": {"work of separation": {"bar": "missed, with an error in a change of 1.18 J/m², against a bar of 0.45 and 1.44 for predicting no change", "least_change_taken_as_resolved": "1.45 J/m²"}, "contact potential": {"bar": "missed, with an error in a change of 0.41 eV, against a bar of 0.30 and 0.82 for predicting no change", "least_change_taken_as_resolved": "0.45 eV"}}}, "known_limit": "Where our DFT code holds a lanthanide's 4f shell in the core, it uses pslibrary's PAW files with an added f projector. That projector was set by agreement with VASP, so a repeat in VASP isn't wholly independent.", "warnings": ["The 4f electrons of Er are held in the core, as for a trivalent atom, by pslibrary's PAW files with an added f projector that was set by agreement with VASP.", "Nothing tests how far the two crystals would react in time, or whether this interface could be grown. Other faces, endings or oxygen contents can give very different values."], "substrate": {"formula": "Ti5Si3", "space_group": "P6_3/mcm", "lattice_lengths_A": [7.44, 7.44, 5.104], "face": "(10-10)", "cells_in_the_ending": 1, "outer_planes_before_relaxing": "Ti₂, Ti₂ at 0.5 Å, Si₂ at 0.9 Å, Si₂ at 2.3 Å", "on_the_relaxed_bare_face": "each element's outermost atom lies at a depth of 0.0 Å for Ti and 0.6 Å for Si", "bare_work_function_eV": 3.68}, "film": {"formula": "ErMg", "space_group": "Pm-3m", "lattice_lengths_A": [3.749, 3.749, 3.749], "face": "(110)", "cells_in_the_ending": 1, "outer_planes_before_relaxing": "ErMg, ErMg at 2.7 Å", "on_the_relaxed_bare_face": "each element's outermost atom lies at a depth of 0.0 Å for Mg and 0.4 Å for Er", "note": "The lattice lengths are the unstrained crystal's, and the bare levels the strained film's.", "bare_work_function_eV": 3.89}, "fit": "2 cells of ErMg(110) on 1 of Ti₅Si₃(10-10), with [1-10] along [0001], in 38.0 Å² and 52 atoms; the film is strained by −0.8% and −3.7% in the plane and +0.5% along its normal", "values": {"work_of_separation_J_per_m2": 3.02, "shortest_distance_across_A": 2.81, "contact_potential_eV": 0.21}, "standard_errors": {"work_of_separation_J_per_m2": 0.08, "contact_potential_eV": 0.48, "shortest_distance_across_A": 0.06}, "definitions": {"work_of_separation_J_per_m2": "The energy to part the interface into two relaxed slabs, with the film still strained.", "shortest_distance_across_A": "The shortest distance between an atom of the substrate and one of the film.", "contact_potential_eV": "The film's work function less the substrate's, on the bare faces that join.", "standard_errors": "Rough allowances for tied endings, a field in a slab, charge in r²SCAN's bands or a semimetal's gap on the k-mesh. They aren't statistical, and leave out the method's own error."}, "search": ["the learned potential PET-MAD, with D3's dispersion, relaxed 30 placings of 3 pairs of endings, and has a work of separation of 2.97 J/m² for this one", "Ti₅Si₃ ends, before relaxing and in one cell of its face, in Ti₂, Ti₂ at 0.5 Å, Si₂ at 0.9 Å, Si₂ at 2.3 Å", "ErMg ends, before relaxing and in one cell of its face, in ErMg, ErMg at 2.7 Å", "the potential has no spin, and was given Y in place of Er"], "other_endings": ["in the same DFT with Ti₅Si₃ ending in Si₂, Ti₂ at 0.4 Å, Ti₂ at 0.9 Å, Ti₂Si₂ at 2.5 Å, which ranks 0.13 J/m² behind: contact potential −0.75 eV and work of separation 2.85 J/m², with a bare work function of 4.64 eV for Ti₅Si₃ and Mg–Si nearest across (its joined cell's furthest atom, of Er, moved 0.40 Å)", "in the same DFT with Ti₅Si₃ ending in Ti₂Si₂, Ti₂ at 1.6 Å, Ti₂ at 2.1 Å, Si₂ at 2.5 Å, which ranks 0.24 J/m² behind: contact potential −0.09 eV and work of separation 2.77 J/m², with a bare work function of 3.98 eV for Ti₅Si₃ and Mg–Si nearest across (its joined cell's furthest atom, of Mg, moved 0.47 Å)", "another pair of endings ties with the first, in this ranking or in the potential's alone, so its values could have come first"], "bonding": "shortest distance across 2.81 Å (Mg–Si, the film's atom first); contacts within 1.17 times their covalent radii and 0.7 Å of both atoms' shortest: Mg–Si 2.6 per nm² at 2.81 Å, Mg–Ti 15.8 per nm² at 2.88–3.26 Å, Er–Si 2.6 per nm² at 2.92 Å, Er–Ti 15.8 per nm² at 3.06–3.37 Å", "structure": {"cell_A": [[5.104, 0.0, 0.0], [0.0, 7.44, 0.0], [0.0, 0.0, 38.4]], "symbols": "Ti Ti Si Si Ti Ti Ti Ti Si Si Si Si Ti Ti Ti Ti Ti Ti Si Si Ti Ti Ti Ti Si Si Si Si Ti Ti Ti Ti Er Mg Er Mg Er Mg Er Mg Er Mg Er Mg Er Mg Er Mg Er Mg Er Mg", "substrate_atoms": 32, "positions_from_the_learned_potential_A": [[3.82, 1.92, 7.18], [1.28, 5.53, 7.18], [3.84, 4.53, 7.08], [1.26, 2.92, 7.07], [3.83, 6.5, 8.66], [1.27, 0.94, 8.66], [5.1, 3.72, 9.23], [2.55, 3.72, 9.22], [1.28, 5.99, 9.61], [3.83, 1.45, 9.61], [3.83, 5.18, 10.98], [1.28, 2.25, 10.98], [5.1, 0.0, 11.38], [2.55, 0.0, 11.37], [1.28, 4.65, 11.89], [3.83, 2.79, 11.89], [3.83, 5.58, 13.5], [1.28, 1.87, 13.49], [3.83, 0.8, 13.49], [1.28, 6.64, 13.5], [3.83, 2.79, 15.07], [1.28, 4.67, 15.11], [0.0, 0.01, 15.63], [2.55, 0.01, 15.64], [1.27, 2.3, 15.98], [3.83, 5.16, 16.0], [3.83, 1.47, 17.4], [1.28, 6.01, 17.47], [0.01, 3.72, 17.85], [2.54, 3.73, 17.84], [1.28, 0.98, 18.16], [3.83, 6.48, 18.19], [1.3, 2.81, 31.29], [3.85, 4.67, 31.33], [3.85, 2.81, 28.66], [1.3, 4.67, 28.64], [1.3, 2.81, 25.95], [3.85, 4.67, 25.95], [3.85, 2.82, 23.27], [1.3, 4.73, 23.3], [1.3, 2.76, 20.74], [3.85, 4.55, 20.5], [1.3, 6.53, 31.29], [3.85, 0.95, 31.33], [3.85, 6.53, 28.66], [1.3, 0.95, 28.64], [1.3, 6.53, 25.95], [3.85, 0.95, 25.95], [3.85, 6.56, 23.12], [1.3, 0.89, 23.35], [1.29, 6.38, 20.4], [3.85, 1.09, 20.17]], "relaxed_positions_A": [[3.82, 1.92, 7.18], [1.28, 5.53, 7.18], [3.84, 4.53, 7.08], [1.26, 2.92, 7.07], [3.83, 6.5, 8.66], [1.27, 0.94, 8.66], [5.1, 3.72, 9.23], [2.55, 3.72, 9.22], [1.28, 5.99, 9.61], [3.83, 1.45, 9.61], [3.83, 5.18, 10.98], [1.28, 2.25, 10.98], [5.1, 0.0, 11.38], [2.55, 0.0, 11.37], [1.28, 4.65, 11.89], [3.83, 2.79, 11.89], [3.83, 5.57, 13.52], [1.28, 1.87, 13.5], [3.83, 0.81, 13.51], [1.28, 6.63, 13.51], [3.83, 2.8, 15.09], [1.28, 4.69, 15.15], [0.0, 0.01, 15.65], [2.55, 0.01, 15.65], [1.28, 2.31, 15.99], [3.83, 5.15, 16.03], [3.83, 1.47, 17.41], [1.28, 6.01, 17.51], [0.02, 3.71, 17.88], [2.54, 3.71, 17.88], [1.28, 1.01, 18.18], [3.83, 6.46, 18.22], [1.29, 2.82, 31.26], [3.84, 4.68, 31.3], [3.84, 2.82, 28.63], [1.3, 4.68, 28.61], [1.29, 2.82, 25.92], [3.84, 4.68, 25.92], [3.84, 2.85, 23.27], [1.29, 4.74, 23.28], [1.29, 2.76, 20.76], [3.84, 4.55, 20.54], [1.29, 6.54, 31.26], [3.84, 0.96, 31.3], [3.84, 6.54, 28.63], [1.3, 0.96, 28.61], [1.29, 6.54, 25.92], [3.84, 0.96, 25.92], [3.84, 6.59, 23.08], [1.29, 0.91, 23.33], [1.28, 6.35, 20.42], [3.84, 1.12, 20.2]], "largest_force_eV_per_A": 0.017}, "run_times": ["structure search with the learned potential PET-MAD and D3 (52 atoms): 153 s on 16 vCPUs (AMD EPYC).", "r²SCAN+rVV10 relaxation of a slab in our DFT code, 7 runs (20 to 52 atoms): 32 to 129 s each on 16 vCPUs (AMD EPYC, Intel Xeon).", "r²SCAN+rVV10 single point of a slab in our DFT code, 7 runs (20 to 52 atoms): 18 to 123 s each on 16 vCPUs (AMD EPYC, Intel Xeon)."]}